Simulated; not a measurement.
{"formula": "AlTi4N3", "space_group": "P6_3/mmc", "property": "the elastic constants, and the bulk, shear and Young's moduli", "method": {"name": "small strains, starting from the crystal as relaxed in r²SCAN+D3", "program": "our DFT code", "run_in": "r²SCAN+D3", "as_run": ["Our DFT code strained the relaxed crystal, in r²SCAN+D3."], "in_general": "The cell is strained slightly along each independent direction, its atoms are relaxed, and the elastic constants are read from the stresses, in the ground state's own method and magnetic order. The moduli are Hill's means for a dense polycrystal at 0 K. They say how a perfect crystal gives at first, and nothing of when it yields or breaks. Our DFT code, VASP or ABINIT gives the forces and stresses, and our own scripts fit the constants to them. Outside our DFT code they also relax the atoms, and they correct VASP's stress for its cutoff."}, "notes": ["Our DFT code strained the relaxed crystal, in r²SCAN+D3."], "structure": {"cell": {"a": 2.966, "c": 23.285}, "sites": [["Al", "2c", "1/3", "2/3", 0.25], ["Ti", "4e", 0, 0, 0.1547], ["Ti", "4f", "1/3", "2/3", 0.054], ["N", "2a", 0, 0, 0], ["N", "4f", "1/3", "2/3", 0.6054]], "relaxed_in": "r²SCAN+D3", "starting_structure": "a measured one from the Crystallography Open Database"}, "values": {"bulk_modulus_in_GPa": 220, "shear_modulus_in_GPa": 170, "Young's_modulus_in_GPa": 405}, "notes_on_the_results": {"notes": ["Elastic constants in GPa (atoms relaxed under strains of about 2%, x along a and y in the plane of a and b): C₁₁ = 450, C₁₂ = 111, C₁₃ = 113, C₃₃ = 408, C₄₄ = 179.", "A polycrystal, by Hill's mean: bulk modulus 220 GPa, shear modulus 170 GPa, Young's modulus 405 GPa, Poisson's ratio 0.19."]}, "run_times": {"this_calculation": ["Our DFT code, r²SCAN+D3 relaxation in a fixed cell for the elastic constants, 4 runs (16 atoms, 1,587 k-points, 5 steps): 61 s to 2.1 min each on 16 vCPUs, summing to 6.2 min."]}}